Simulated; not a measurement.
{"formula": "Na2Si2O5", "space_group": "P2_1/c", "property": "dielectric response", "method": {"name": "r²SCAN perturbation theory, at 0 K", "program": "dft", "known_error": "In our tests against measurements, in r²SCAN, electronic permittivities of main-group and closed-shell compounds were typically 4% too high (65 crystals), and static ones under 20 were 4% off (85, mostly measured at room temperature)."}, "notes": ["The indices and the reflectance, at normal incidence, hold well below the gap and above the vibrations, and the polarisability is by Clausius and Mossotti's relation. A single permittivity is a mean over directions, and the single index and the reflectance follow from the mean electronic permittivity. The principal indices are listed lowest first, and the birefringence is their spread.", "Tensors have x along a and y in the plane of a and b, and a Born tensor is that of the atom at its site's listed position, with a row for each direction of the field. An element's sites are numbered in the structure's order.", "The listed frequencies are harmonic, at Γ and transverse, with each degenerate set given once. Stability away from Γ wasn't calculated.", "The remaining notes are on the crystal's structure and ground state.", "The gap in r²SCAN is typically 20 to 30% too narrow, by our tests."], "structure": {"cell": {"a": 8.109, "b": 4.835, "c": 12.255, "beta": 104.01}, "sites": [["Na", "4e", 0.1204, 0.2467, 0.0565], ["Na", "4e", 0.363, 0.7246, 0.5275], ["Si", "4e", 0.0975, 0.7031, 0.2232], ["Si", "4e", 0.4728, 0.6817, 0.8183], ["O", "4e", 0.0485, 0.1252, 0.7326], ["O", "4e", 0.1103, 0.7323, 0.5986], ["O", "4e", 0.2743, 0.7457, 0.8202], ["O", "4e", 0.4055, 0.244, 0.5629], ["O", "4e", 0.4837, 0.1469, 0.2865]], "relaxed_in": "r²SCAN", "starting_structure": "a measured one from the Crystallography Open Database"}, "values": {"static_permittivity": 4.98, "electronic_permittivity": 2.3, "ionic_permittivity": 2.68, "refractive_index": 1.52, "principal_refractive_indices": [1.51, 1.519, 1.524], "birefringence": 0.013, "reflectance_below_the_gap": 0.042, "electronic_polarisability_Å3_per_formula_unit": 8.43, "static_permittivity_tensor": [[4.83, 0, -0.02], [0, 5.7, 0], [-0.02, 0, 4.42]], "electronic_permittivity_tensor": [[2.31, 0, 0], [0, 2.32, 0], [0, 0, 2.28]], "born_charges_e": [{"site": "Na1", "mean": 1.04, "tensor": [[1.0, -0.01, 0], [-0.01, 1.04, 0.02], [0.09, 0.01, 1.08]]}, {"site": "Na2", "mean": 1.05, "tensor": [[0.97, 0, -0.06], [0.01, 1.01, 0.02], [-0.12, 0, 1.16]]}, {"site": "Si1", "mean": 3.03, "tensor": [[3.26, 0.3, 0.1], [-0.14, 3.17, 0.14], [-0.11, -0.05, 2.66]]}, {"site": "Si2", "mean": 3.01, "tensor": [[3.03, -0.26, -0.02], [0.02, 3.18, -0.2], [0.15, 0.14, 2.81]]}, {"site": "O1", "mean": -1.7, "tensor": [[-1.74, 0.7, 0.34], [0.7, -2.28, -0.28], [0.28, -0.18, -1.09]]}, {"site": "O2", "mean": -1.54, "tensor": [[-1.4, 0.06, 0.13], [0, -1.38, -0.08], [0.11, -0.11, -1.83]]}, {"site": "O3", "mean": -1.69, "tensor": [[-2.52, 0.28, -0.59], [0.19, -1.06, 0.13], [-0.4, 0.05, -1.48]]}, {"site": "O4", "mean": -1.52, "tensor": [[-1.4, 0.02, -0.17], [0.05, -1.39, 0.04], [-0.14, 0.1, -1.75]]}, {"site": "O5", "mean": -1.68, "tensor": [[-1.21, -0.39, 0.27], [-0.34, -2.29, 0.67], [0.14, 0.52, -1.55]]}], "infrared_active_frequencies_cm-1": [102, 111, 116, 127, 129, 140, 142, 175, 175, 184, 192, 208, 216, 222, 225, 233, 243, 251, 270, 270, 284, 288, 324, 334, 336, 359, 383, 397, 400, 453, 456, 486, 486, 507, 545, 546, 605, 702, 758, 760, 768, 965, 970, 975, 982, 1023, 1023, 1054, 1068, 1087, 1094], "permittivity_that_each_adds": [0.0, 0.0, 0.0, 0.0, 0.05, 0.02, 0.01, 0.44, 0.07, 0.12, 0.01, 0.11, 0.03, 0.04, 0.02, 0.05, 0.06, 0.32, 0.03, 0.0, 0.0, 0.0, 0.0, 0.0, 0.11, 0.05, 0.01, 0.06, 0.03, 0.01, 0.16, 0.07, 0.16, 0.02, 0.04, 0.01, 0.03, 0.03, 0.02, 0.0, 0.01, 0.16, 0.07, 0.03, 0.09, 0.0, 0.01, 0.0, 0.01, 0.0, 0.08], "other_optical_frequencies_cm-1": [57, 68, 107, 120, 128, 134, 155, 167, 171, 174, 185, 194, 197, 201, 201, 216, 221, 223, 229, 236, 246, 270, 279, 283, 303, 324, 336, 341, 377, 389, 396, 402, 462, 463, 485, 486, 512, 543, 548, 604, 705, 756, 759, 774, 966, 970, 982, 987, 1022, 1037, 1055, 1068, 1084, 1162], "highest_polar_longitudinal_frequency_cm-1": 1172}, "measured": ["Measured: refractive index 1.517 (natrosilite (β), at 589 nm, middle principal value).", "Measured: refractive index 1.5 (monoclinic, at 589 nm, least principal value).", "Measured: refractive index 1.51 (monoclinic, at 589 nm, middle principal value)."], "ground_state": {"method": "r²SCAN", "program": "dft", "energy_above_hull_meV_per_atom": 0, "magnetic_order": "none"}, "notes_on_the_results": {"notes": ["Of the 2.68 that the ions add to the mean permittivity, 0.44 comes from the vibration at 175 cm⁻¹ (kinetic energy 66% Na, 23% O and 11% Si) and 0.32 from that at 251 cm⁻¹ (69% Na and 25% O). The polar vibrations' mean frequency, weighted by what each adds and taken over inverse squares, is 265 cm⁻¹. That leaves out those under 175 cm⁻¹, which together add only 0.08.", "The lowest optical vibration's kinetic energy is 50% O, 36% Si and 14% Na, and the highest one's 60% O and 40% Si.", "The structure's symmetry forbids piezoelectricity."]}, "run_times": {"this_property": ["r²SCAN DFPT Γ-point phonons, permittivity and Born charges with their ground state (36 atoms, 24 k-points, further k-points of its own for the field's response): 1.8 min on 16 vCPUs (Intel Xeon)."]}}